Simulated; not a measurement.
{"formula": "Ca3Ti2O7", "space_group": "Cmc2_1", "property": "point defect", "of": {"defect": "Li on Ca's site", "site": ["Ca", "8b", 0.1876, 0.2415, 0.0761]}, "method": {"name": "DD-RSH-CAM supercell at one k-point, with the atoms held where r²SCAN left them after a search in PBEsol, and corrected for its size", "program": "VASP 6.6.1, with our DFT code for the band gap and the permittivities, and pydefect 0.10.1 for the correction", "known_error": "Four deep acceptors' levels were 0.4 to 1.2 eV deeper than measured."}, "notes": ["Charges from +1 to −1 were calculated, in a supercell of 96 atoms whose images lie 10.9 Å apart. There, at one mean-value k-point, away from Γ, VASP relaxed nine defect structures with PBEsol, and then, with r²SCAN, the best at each charge that the defect held. A relaxation stops, often at its first step in the second functional, once it is predicted to gain under 4 meV more in the first or 8 meV in the second, and that gain is counted. One that runs out of steps may have up to 50 meV left. The size correction (after Kumagai and Oba) uses a static permittivity of 25 to 100 by axis. Of two sites it is on the one that is lowest at a charge of −1, by 0.31 eV in PBEsol. Its other charges were started only there, and on another site its levels may differ.", "VASP then ran DD-RSH-CAM on three of the defect's structures and on the perfect cell, with the atoms held. Those are the states that were stable in r²SCAN or might become so, and the hybrid hasn't tested any other charge. The valence-band top is the perfect cell's highest level, moved by r²SCAN's step from its k-point to the true top, and the gap of 5.3 eV is DD-RSH-CAM's by our DFT code. DD-RSH-CAM's share of exact exchange falls from 100% at short range to 20% at long range, which is the inverse of the crystal's electronic permittivity, and is half way between at 0.3 Å. Where a band edge is made of d levels whose shell isn't full, DD-RSH-CAM's gap can be far too wide: by 1 to 3 eV in the monoxides from MnO to NiO (Liu et al., 2020, J. Phys.: Condens. Matter 32, 015502). In our tests it is 0.7 eV too wide in TiO₂, whose shell is empty, and in LiCoO₂, whose cobalt has no moment, it is 6.5 eV where HSE06 gives 4.2.", "This Li has no valence electron left to give once the defect's charge is −1, so at +1 the further holes are on the host's atoms, some of which may have formed a new bond. Only the nearest neighbours are listed, so longer bonds may be left out.", "The remaining notes are on the crystal's structure and ground state.", "The gap in r²SCAN is typically 20 to 30% too narrow, by our tests."], "caution": "Some of these results are doubtful; see the notes after them.", "values": {"host_band_gap_eV": 5.29, "stable_charges": [1, -1], "transition_levels": [{"charges": "+1/-1", "above_valence_band_eV": 1.87, "below_conduction_band_eV": 3.42}]}, "structure": {"cell": {"a": 19.385, "b": 5.406, "c": 5.451}, "sites": [["Ca", "4a", 0, 0.2462, 0], ["Ca", "8b", 0.1876, 0.2415, 0.0761], ["Ti", "8b", 0.0996, 0.2499, 0.5438], ["O", "4a", 0, 0.3215, 0.5516], ["O", "8b", 0.0843, 0.0388, 0.2446], ["O", "8b", 0.1121, 0.4601, 0.824], ["O", "8b", 0.1976, 0.1861, 0.5164]], "relaxed_in": "r²SCAN", "starting_structure": "a calculated one from the Materials Project"}, "ground_state": {"method": "r²SCAN", "program": "our DFT code", "energy_above_hull_meV_per_atom": 11, "magnetic_order": "none"}, "notes_on_the_results": {"notes": ["As the Fermi level rises through the gap, the defect's charge goes from +1 to −1. (+1/−1) lies 1.87 eV above the valence-band top and 3.42 eV below the conduction-band bottom. It takes more than one electron at once (negative U), and there the charge 0 lies 0.14 eV higher.", "Counting from the valence-band top, the study from r²SCAN's energies, in HSE06's gap of 4.1 eV, has (+1/−1) at 0.99 eV. That puts (+1/−1) 3.07 eV below HSE06's conduction-band bottom.", "At a charge of −1, it has 3 O at 2.05 to 2.20 Å, where Ca had 6 O at 2.28 to 2.56 Å (of which 3 O are now 2.86 to 3.25 Å away), and lies 0.6 Å off the site. At a charge of +1, it has 4 O at 2.04 to 2.45 Å, where Ca had 6 O at 2.28 to 2.56 Å (of which 2 O are now 2.69 to 2.85 Å away), and lies 0.3 Å off the site, and one O atom has moved 1.5 Å towards the defect's site.", "At a charge of +1, DD-RSH-CAM leaves a force of 0.9 eV/Å, net of any in the perfect cell, on an atom, so that state might gain up to some tenths of an eV by relaxing."]}, "run_times": {"this_property": ["Our DFT code, r²SCAN DFPT permittivity and Born charges with their ground state (24 atoms, 75 k-points, further k-points of its own for the field's response): 49 s on 4 vCPUs (AMD EPYC 9R45).", "Our DFT code, RPA@r²SCAN dielectric matrix at one q-point with its ground state (24 atoms, 4 k-points, 1,191 empty bands, 150 eV screening cutoff): 54 s on 16 vCPUs (AMD EPYC).", "Our DFT code, DD-RSH-CAM single point (24 atoms, 36 k-points): 84 s on 16 vCPUs (AMD EPYC).", "Our DFT code, DD-RSH-CAM's screened stand-in single point with band energies (24 atoms, 36 k-points, bands at 3 k-points): 2.5 min on 16 vCPUs (AMD EPYC).", "Our DFT code, r²SCAN single point (24 atoms, 36 k-points): 16 s on 4 vCPUs (AMD EPYC).", "Our DFT code, HSE06 single point with band energies (24 atoms, 36 k-points, bands at 3 k-points): 1.9 min on 16 vCPUs (AMD EPYC).", "Our DFT code, r²SCAN single point with band energies (24 atoms, 72 k-points, bands at 4 k-points): 28 s on 4 vCPUs (AMD EPYC).", "Our DFT code, r²SCAN DFPT Γ-point phonons, permittivity and Born charges with their ground state (24 atoms, 75 k-points, further k-points of its own for the field's response): 2.0 min on 16 vCPUs (AMD EPYC).", "pydefect, finite-size charge corrections, 20 runs: 2 to 6 s each on 4 vCPUs, summing to 64 s.", "Its runs, timed or not, include those on the perfect crystal, and the semilocal search for the defect's structures."]}}